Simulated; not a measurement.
{"fragment": "CH3CCH2", "formula": "C3H5", "face": "NiSi₂(111)", "about": "Part of a network of reactions for the thermal atomic layer deposition of NiSi2 on itself. The slab was cut from the crystal at rev-vdW-DF2's lattice (a = 5.437 Å), and is 10.9 Å thick, with its lowest 50% of atoms held and Si outermost. In rev-vdW-DF2 it had the lowest surface energy of 18 endings of 9 low-index faces that aren't polar, each in its smallest cell, at chemical potentials midway between those of the film's equilibria with its two neighbouring solids. In rev-vdW-DF2's tests of this slab with Cl, CO and an adatom, a finer k-mesh than the energies' moved an energy of adsorption by up to 0.02 eV (2.5%), a wider cell (where the site was the same) by 0.009 eV (1.1%), and more held layers by 0.01 eV (1.2%), where the percentages are of those energies' mean size.", "method": "Plane-wave PAW DFT. rev-vdW-DF2 made the structures and vibrations, from starts that learned potentials proposed, and r²SCAN+rVV10, optB88-vdW and RPBE are single points on those structures. optB88-vdW is close kin to rev-vdW-DF2, so their agreement shows little, and RPBE has no dispersion, so it binds large fragments too weakly. A star marks what is adsorbed. Each fragment is alone in its cell on a clean face, where a film that grows is crowded and rough. Energies are electronic, with no zero-point energy unless they say so. The slab is Ni36Si72, with its lowest 54 atoms held, in a cell of 1.15 nm² by 27.5 Å, with a dipole correction. Its k-mesh is 2×2 shifted for structures and 3×3 shifted for energies, which are extrapolated from a Gaussian smearing of 0.2 eV. Each energy had a search for lower electronic states. rev-vdW-DF2's also tested for a magnet, and the other methods have spin only where it found one. Free molecules and solids were relaxed in rev-vdW-DF2 too, in cells and meshes of their own, and each method has one cutoff for them and the slab. Atoms count as bonded within 1.22 times the sum of their covalent radii plus 0.1 Å, and hollows of different stacking aren't told apart. Wavenumbers are with the slab held still, so by the reduced mass the stretch of a bond to one of its atoms is too low, by up to about half where that atom is much the lighter.", "search": "The learned potential PET-MAD relaxed 112 starts, which were made by docking it at random sites. It then tried 64 changes to the lowest. Another learned potential relaxed 144 more starts. DFT relaxed 3 of the proposed structures.", "known_errors": ["Against 9 binding energies of H, O and small molecules on Ru, Rh and Ir, derived from measurements, the mean absolute error was 0.33 eV (29% of the mean size) in rev-vdW-DF2, 0.49 (43%) in r²SCAN+rVV10, 0.33 (29%) in optB88-vdW and 0.29 (25%) in RPBE. In rev-vdW-DF2, all of them were too strong. RPBE's error is mostly that of NH₃ and two alkanes, which it binds too weakly or not at all. In rev-vdW-DF2, 7 differences between them of over 0.2 eV (0.61 on average) were 25% off, and 100% had the right sign. So rev-vdW-DF2 missed our pass mark (0.2 eV and 25%, with differences under 50% off and 85% right in sign). Trends between faces are barely tested. No measured case had a halogen, a precursor or a large ligand, or was on Mo or a compound.", "A random 75 early fragments were searched again, about three times as hard and from another seed. In rev-vdW-DF2 that found a state over 0.1 eV lower (3% of a mean formation energy) in 6 of them, by at most 0.8 eV. The larger ones among them had had about 50 to 65 starts on PET-MAD, where later ones have 112."], "first_starts_that_became_something_else_on_PET-MAD": {"CH3CCH* + H*": 1}, "formation_energy_eV": {"reaction": "3 CH4(g) → CH3CCH2* + 3.5 H2(g)", "rev-vdW-DF2": 2.38, "r²SCAN+rVV10": 2.62, "optB88-vdW": 2.29, "RPBE": 3.2, "range": "0.91 eV, 35% of their mean size (0.33 eV without RPBE)", "signs": "agree"}, "in_rev-vdW-DF2": {"bonded": "C to 1 Si", "bonds_to_the_slab_Å": {"C4–Si(s)": [1.9]}, "own_bonds_Å": {"C1–H2": 1.1, "C1–H3": 1.09, "C1–C4": 1.34, "C4–C5": 1.5, "C5–H6": 1.1, "C5–H7": 1.1, "C5–H8": 1.1}, "bader_charge_e": -0.65, "bader_charges_e": {"C1": -0.06, "H2": 0.02, "H3": 0.03, "C4": -0.68, "C5": 0.02, "H6": 0.01, "H7": 0.01, "H8": 0.01}, "work_function_eV": {"clean": 4.74, "with_it": 4.48}, "largest_move_of_a_slab_atom_Å": 0.07, "poses_and_their_eV_above_it_on_the_structures_mesh": [["C to 1 Si", 0.0], ["C to 1 Si; C to 1 Ni and 1 Si", 0.25]], "structure_Å": "C1 0.00 0.00 2.66; H2 -0.01 0.00 3.76; H3 0.85 0.49 2.18; C4 -0.99 -0.58 1.97; C5 -2.15 -1.26 2.65; H6 -2.04 -1.20 3.75; H7 -3.11 -0.79 2.37; H8 -2.22 -2.32 2.37; Si(s) -0.95 -0.56 0.07"}, "run_times": ["a search for a fragment's poses with the learned potential PET-MAD (116 atoms): 689 s on 16 vCPUs (AMD EPYC).", "relaxations with a learned potential, and not DFT (116 atoms): 26 s on one shared H100.", "rev-vdW-DF2 relaxation of a slab, 4 runs (108 to 116 atoms): 33 to 261 s each on 16 vCPUs (AMD EPYC, Intel Xeon).", "rev-vdW-DF2 single point on a slab, with a search for lower electronic states, 3 runs (108 to 116 atoms): 26 to 453 s each on 16 vCPUs (AMD EPYC).", "r²SCAN+rVV10 single point on a slab, with a search for lower electronic states, 2 runs (108 to 116 atoms): 128 to 521 s each on 16 vCPUs (AMD EPYC, Intel Xeon).", "optB88-vdW single point on a slab, with a search for lower electronic states, 2 runs (108 to 116 atoms): 47 to 59 s each on 16 vCPUs (AMD EPYC).", "RPBE single point on a slab, with a search for lower electronic states, 2 runs (108 to 116 atoms): 45 to 48 s each on 16 vCPUs (AMD EPYC).", "rev-vdW-DF2 force constants of an adsorbate by finite differences in the DFT code, 2 runs (116 atoms): 331 to 509 s each on 16 vCPUs (AMD EPYC)."]}